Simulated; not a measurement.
{"material": "amorphous Si₀.₈Zr₀.₂O₂ on GaN", "family": "amorphous insulators on GaN and silicon carbide", "design": {"channel": "GaN", "host": "Si", "guest": "Zr", "share": 0.2, "nitrogen": 0}, "what": "one cell of amorphous Si₀.₈Zr₀.₂O₂", "formula": "Zr7O70Si28", "method": "Quenched from the melt with the learned potential PET-MAD, which also gave the vibrations, and relaxed with its cell in r²SCAN (our DFT code). The gap with vibrations is from one snapshot, so its difference from the gap at rest is noisy. A gap is at Γ. It passes over one filled level for every 20 anions, and up to as many empty ones that are spread over fewer than ten atoms. The optical permittivity is from r²SCAN in VASP.", "check_against_measurements": {"summary": "Barriers for holes were compared with 18 photoemission values from three groups, mostly of simple oxides on GaN. A change of insulator within one group's values was 0.63 eV off, against 1.03 eV for predicting no change, but among the metal oxides alone it was hardly better than predicting no change. Barriers for electrons failed the same check (1.6 eV off, no better than no change), and oxynitrides, the interface's own dipole and the other properties are unchecked.", "properties": {"barrier for holes": {"bar": "missed, with an error in a change of 0.63 eV, where 0.5 was allowed and predicting no change gives 1.03", "least_change_taken_as_resolved": "0.65 eV"}}, "failed": {"barrier for electrons": "an error in a change of 1.63 eV, against a bar of 0.50 and 1.60 for predicting no change"}}, "known_limit": "Against 12 measured cases on GaN and SiC, ten of this method's conduction edges were within about 0.8 eV, as often high as low. MgO's was about 3 eV too low, and that of an oxide of Al and Ti 1.5 eV too high. So a change in the barrier for electrons between insulators was no better than predicting none.", "caveats": ["By our own rule, a cell is partly crystallised if its cations' strongest Bragg peak is over half a perfect crystal's. Glassy ones have 0.15 to 0.4 of it, and some lie between.", "The hybrid's gaps of these glasses can miss those of real films by about 2 eV either way. Silica's is 9.9 eV against a measured 8.9 (Afanas'ev and Stesmans, 2000), and MgO's barriers on GaN are 2.3 eV for holes and 0.1 for electrons, against a measured 1.2 and 2.8 (Supardan and colleagues, 2019)."], "quench_ps": 13.8, "partly_crystallised": false, "density_g_cm3": 2.578, "optical_permittivity_zz": 2.361, "gap_ev": {"r2scan": 5.688, "hse06": 6.38, "dielectric_dependent_pbe0": 8.945, "dielectric_dependent_pbe0_with_vibrations": 8.68}, "cations": {"Si": {"anions_around": 4.036, "median_bond_angstrom": 1.62}, "Zr": {"anions_around": 5.286, "median_bond_angstrom": 2.028}}, "largest_force_left_ev_angstrom": 0.045, "structure_from_learned_potential": {"lattice_angstrom": [[11.798, 0.0, 0.0], [0.0, 11.798, 0.0], [0.0, 0.0, 11.798]], "sites_fractional": [["O", 0.2549, 0.2251, 0.0544], ["Si", 0.0808, 0.1599, 0.54], ["Si", 0.5399, 0.0547, 0.1278], ["O", 0.7389, 0.4925, 0.8351], ["Si", 0.4321, 0.9812, 0.9103], ["O", 0.659, 0.5928, 0.017], ["O", 0.4742, 0.3295, 0.1926], ["Si", 0.3261, 0.23, 0.5157], ["O", 0.2964, 0.575, 0.6011], ["O", 0.4887, 0.4577, 0.4492], ["Si", 0.0318, 0.9318, 0.6169], ["O", 0.2621, 0.5722, 0.8189], ["O", 0.7357, 0.7879, 0.5459], ["Si", 0.4458, 0.7423, 0.8713], ["O", 0.0229, 0.642, 0.5199], ["O", 0.2053, 0.1105, 0.2784], ["O", 0.1402, 0.035, 0.0831], ["O", 0.1834, 0.64, 0.0237], ["O", 0.1124, 0.8527, 0.5427], ["Si", 0.0538, 0.1144, 0.7747], ["O", 0.6121, 0.1914, 0.4314], ["O", 0.6237, 0.9828, 0.2102], ["Si", 0.2382, 0.4641, 0.5434], ["O", 0.9897, 0.0985, 0.2535], ["O", 0.8521, 0.2003, 0.9993], ["O", 0.7107, 0.0917, 0.8504], ["O", 0.0874, 0.9872, 0.7316], ["Zr", 0.4359, 0.7005, 0.1821], ["O", 0.5099, 0.0126, 0.8014], ["O", 0.4322, 0.1562, 0.5626], ["O", 0.7237, 0.5178, 0.6115], ["Si", 0.665, 0.727, 0.9988], ["Zr", 0.1452, 0.7635, 0.1379], ["Zr", 0.3799, 0.4787, 0.3113], ["O", 0.5789, 0.7621, 0.8992], ["O", 0.0316, 0.2359, 0.4372], ["O", 0.7113, 0.3882, 0.4364], ["O", 0.7042, 0.9003, 0.7379], ["Zr", 0.3301, 0.2122, 0.2343], ["O", 0.3777, 0.8577, 0.8916], ["Si", 0.209, 0.11, 0.9892], ["O", 0.5167, 0.9762, 0.0181], ["O", 0.2422, 0.4836, 0.4098], ["O", 0.6325, 0.0743, 0.6291], ["O", 0.7904, 0.7724, 0.9771], ["O", 0.1024, 0.9015, 0.2643], ["Si", 0.5682, 0.1746, 0.5623], ["Si", 0.7184, 0.4771, 0.9746], ["O", 0.2862, 0.4399, 0.9856], ["O", 0.5964, 0.1717, 0.0842], ["Si", 0.2152, 0.3614, 0.0705], ["Si", 0.783, 0.4948, 0.4802], ["O", 0.8232, 0.1944, 0.3762], ["O", 0.0084, 0.0423, 0.5348], ["Si", 0.8768, 0.8617, 0.0414], ["Zr", 0.0567, 0.7659, 0.4058], ["O", 0.2497, 0.372, 0.2025], ["Si", 0.9518, 0.2091, 0.3282], ["O", 0.4604, 0.4924, 0.7239], ["O", 0.6889, 0.3018, 0.2354], ["Si", 0.7079, 0.2664, 0.3671], ["Zr", 0.5522, 0.4429, 0.5946], ["O", 0.9278, 0.5294, 0.7004], ["O", 0.0682, 0.2043, 0.6709], ["O", 0.7621, 0.61, 0.4115], ["Si", 0.7977, 0.5599, 0.7299], ["Si", 0.6879, 0.8635, 0.2102], ["O", 0.9105, 0.4556, 0.4968], ["O", 0.8148, 0.8762, 0.1651], ["Si", 0.835, 0.0973, 0.9104], ["O", 0.4239, 0.7039, 0.7422], ["O", 0.8652, 0.9795, 0.9729], ["Si", 0.1092, 0.032, 0.2234], ["Si", 0.9995, 0.5237, 0.5795], ["O", 0.402, 0.6484, 0.9636], ["Si", 0.64, 0.0207, 0.7559], ["Si", 0.7707, 0.749, 0.4196], ["Si", 0.2798, 0.5743, 0.9565], ["O", 0.4264, 0.0814, 0.1943], ["O", 0.4276, 0.6474, 0.335], ["O", 0.5935, 0.2892, 0.6322], ["O", 0.1276, 0.1466, 0.8857], ["Si", 0.5936, 0.3006, 0.1331], ["O", 0.115, 0.6784, 0.2755], ["O", 0.0017, 0.8161, 0.054], ["Si", 0.7877, 0.8163, 0.6699], ["O", 0.9133, 0.8693, 0.6553], ["O", 0.8414, 0.4605, 0.0297], ["O", 0.3567, 0.2706, 0.3885], ["O", 0.6794, 0.8025, 0.3315], ["Si", 0.3578, 0.5838, 0.7219], ["O", 0.3239, 0.06, 0.9351], ["O", 0.3076, 0.3492, 0.5846], ["O", 0.8939, 0.7926, 0.3854], ["O", 0.6145, 0.7753, 0.1234], ["O", 0.9473, 0.3153, 0.242], ["O", 0.6363, 0.378, 0.025], ["O", 0.3896, 0.5483, 0.1542], ["Zr", 0.9272, 0.3271, 0.0781], ["O", 0.1115, 0.449, 0.5952], ["O", 0.9215, 0.1173, 0.8065], ["O", 0.2166, 0.1489, 0.5224], ["O", 0.7856, 0.6955, 0.7391], ["O", 0.3101, 0.802, 0.1542], ["O", 0.0831, 0.363, 0.0383]]}, "structure_after_r2scan": {"lattice_angstrom": [[11.849, -0.018, 0.096], [-0.018, 12.05, 0.192], [0.096, 0.192, 11.482]], "sites_fractional": [["O", 0.2575, 0.213, 0.0511], ["Si", 0.0852, 0.1601, 0.5359], ["Si", 0.5405, 0.062, 0.1282], ["O", 0.7304, 0.4992, 0.8335], ["Si", 0.4274, 0.9782, 0.9084], ["O", 0.6695, 0.6013, 0.023], ["O", 0.4703, 0.3341, 0.1941], ["Si", 0.3267, 0.2334, 0.5243], ["O", 0.2951, 0.5682, 0.6137], ["O", 0.4838, 0.4449, 0.4527], ["Si", 0.0273, 0.9355, 0.6156], ["O", 0.281, 0.574, 0.8437], ["O", 0.7279, 0.7846, 0.5448], ["Si", 0.4535, 0.7417, 0.869], ["O", 0.0234, 0.6474, 0.5284], ["O", 0.2035, 0.0995, 0.2851], ["O", 0.1384, 0.0303, 0.0854], ["O", 0.1892, 0.6403, 0.0308], ["O", 0.1097, 0.857, 0.5452], ["Si", 0.0455, 0.1148, 0.7739], ["O", 0.6116, 0.2038, 0.4341], ["O", 0.6334, 0.9889, 0.1988], ["Si", 0.2394, 0.4632, 0.5502], ["O", 0.9886, 0.0989, 0.2557], ["O", 0.8416, 0.1962, 0.002], ["O", 0.7062, 0.08, 0.858], ["O", 0.0747, 0.9888, 0.7352], ["Zr", 0.4367, 0.6944, 0.1642], ["O", 0.5078, 0.0085, 0.7968], ["O", 0.4343, 0.1653, 0.5739], ["O", 0.7264, 0.5243, 0.6065], ["Si", 0.6722, 0.7325, 0.9922], ["Zr", 0.1471, 0.7604, 0.1375], ["Zr", 0.3806, 0.4633, 0.3033], ["O", 0.5874, 0.7627, 0.8883], ["O", 0.0383, 0.2378, 0.4304], ["O", 0.7164, 0.3959, 0.4316], ["O", 0.7018, 0.9003, 0.7343], ["Zr", 0.3252, 0.2026, 0.2411], ["O", 0.3844, 0.8523, 0.8966], ["Si", 0.2054, 0.1042, 0.9855], ["O", 0.5055, 0.9871, 0.0208], ["O", 0.2512, 0.4843, 0.4121], ["O", 0.6376, 0.0818, 0.63], ["O", 0.7963, 0.7801, 0.9677], ["O", 0.097, 0.8996, 0.2687], ["Si", 0.5699, 0.1835, 0.5696], ["Si", 0.7166, 0.4843, 0.9763], ["O", 0.2861, 0.4278, 0.9869], ["O", 0.5893, 0.1811, 0.0808], ["Si", 0.2124, 0.345, 0.0665], ["Si", 0.7864, 0.5018, 0.4729], ["O", 0.8244, 0.2014, 0.3822], ["O", 0.0124, 0.0457, 0.5288], ["Si", 0.8823, 0.862, 0.0373], ["Zr", 0.052, 0.7712, 0.4088], ["O", 0.2418, 0.3541, 0.2031], ["Si", 0.9521, 0.2094, 0.3271], ["O", 0.4675, 0.494, 0.7279], ["O", 0.6885, 0.304, 0.2318], ["Si", 0.7111, 0.2744, 0.3682], ["Zr", 0.5572, 0.444, 0.5958], ["O", 0.9245, 0.5262, 0.7034], ["O", 0.0666, 0.2041, 0.6672], ["O", 0.7615, 0.6155, 0.4016], ["Si", 0.7964, 0.5643, 0.7271], ["Si", 0.6871, 0.8673, 0.2031], ["O", 0.914, 0.4663, 0.4898], ["O", 0.8164, 0.8719, 0.1625], ["Si", 0.831, 0.0961, 0.9122], ["O", 0.4286, 0.7015, 0.7402], ["O", 0.8763, 0.9823, 0.972], ["Si", 0.1048, 0.0284, 0.2279], ["Si", 0.9996, 0.5262, 0.5805], ["O", 0.4201, 0.6516, 0.975], ["Si", 0.6398, 0.0176, 0.756], ["Si", 0.7661, 0.7511, 0.4154], ["Si", 0.2965, 0.5653, 0.9906], ["O", 0.4345, 0.0839, 0.2109], ["O", 0.4606, 0.6133, 0.307], ["O", 0.5974, 0.2931, 0.6411], ["O", 0.1194, 0.1438, 0.8861], ["Si", 0.5897, 0.3051, 0.1328], ["O", 0.1087, 0.68, 0.2802], ["O", 0.0054, 0.8146, 0.051], ["Si", 0.7841, 0.817, 0.6668], ["O", 0.9066, 0.8742, 0.6475], ["O", 0.8397, 0.4578, 0.0261], ["O", 0.3544, 0.273, 0.3906], ["O", 0.6735, 0.8061, 0.3285], ["Si", 0.363, 0.5809, 0.733], ["O", 0.3135, 0.0493, 0.9238], ["O", 0.3, 0.3461, 0.594], ["O", 0.89, 0.7961, 0.3854], ["O", 0.615, 0.7845, 0.1138], ["O", 0.9455, 0.3128, 0.2348], ["O", 0.6284, 0.3899, 0.0251], ["O", 0.3511, 0.5516, 0.1385], ["Zr", 0.9233, 0.3226, 0.0681], ["O", 0.1094, 0.451, 0.5958], ["O", 0.9131, 0.1263, 0.8023], ["O", 0.2212, 0.1483, 0.5261], ["O", 0.7892, 0.6968, 0.7381], ["O", 0.3132, 0.7962, 0.1679], ["O", 0.0826, 0.3437, 0.0283]]}, "run_times": ["r²SCAN and HSE06 on the channel's crystal in our DFT code (4 atoms): 11 s on 16 vCPUs (Intel Xeon).", "melt, quench and vibrations of the glass with PET-MAD, 6 runs (105 atoms): 2,096 to 2,919 s each on 4 vCPUs (AMD EPYC).", "r²SCAN relaxation of the glass in our DFT code, 6 runs (105 atoms): 147 to 298 s each on 16 vCPUs (AMD EPYC, Intel Xeon).", "levels of the glass in our DFT code, once with HSE06 and twice with dielectric-dependent PBE0, 6 runs (105 atoms): 172 to 448 s each on 16 vCPUs (AMD EPYC, Intel Xeon).", "melt and quench of the insulator on the channel with PET-MAD, 10 runs (297 atoms): 1,049 to 2,333 s each on 16 vCPUs (AMD EPYC, Intel Xeon).", "r²SCAN relaxation of the stack in our DFT code, 10 runs (387 atoms): 386 to 606 s each on 16 vCPUs (AMD EPYC, Intel Xeon)."]}